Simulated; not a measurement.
{"formula": "CoNiGa2", "space_group": "P4/mmm", "property": "electric field gradients and quadrupole couplings", "method": {"name": "r²SCAN", "program": "our DFT code", "known_error": "In our tests on 74 crystals, none a known magnet or with a U, 83 quadrupole couplings lay typically 10% from the measured ones, but small ones can be far off, and in four salts with nearly degenerate d orbitals Fe's Mössbauer splittings were mostly 1.6 to 3 times too large."}, "notes": ["The gradients are for atoms at rest. Vzz is the tensor's principal value of largest size. A coupling is the size of eQVzz/h, for the isotope's tabulated quadrupole moment Q (Stone, IAEA, INDC(NDS)-0833, 2021).", "The gradient at Ni is less sure than the known error says. In our repeats of gradients over 0.3 × 10²¹ V/m² that passed our other checks, our DFT code's and VASP's sizes differed by over a quarter at 17 of 48 sites of Ni and 12 of 44 of Ir, against 4% of all others.", "The gradients are those of the magnetic state, whose order, uneven filling of the orbitals or slight distortion can give a site a gradient or an asymmetry that the structure's symmetry forbids. Where it makes a site's atoms differ, the largest is given. An NQR line leaves out the hyperfine field of that order, which would split it.", "The remaining notes are on the crystal's structure and ground state.", "r²SCAN puts the magnetic metals Cr, Fe and Co too low in energy beside many of their compounds, so one that has been made can seem unstable, most of all where that element is among its competing phases.", "r²SCAN can give a metal moments that are too large, or that the real one lacks, and can choose the wrong order."], "caution": "Some of these results are doubtful; see the notes after them.", "structure": {"cell": {"a": 2.894, "c": 5.647}, "sites": [["Co", "1a", 0, 0, 0], ["Ni", "1b", 0, 0, 0.5], ["Ga", "2h", 0.5, 0.5, 0.2457]], "relaxed_in": "r²SCAN", "starting_structure": "a calculated one from the Materials Project"}, "values": {"sites": {"Co": {"Vzz_1e21_V_per_m2": 0.06, "asymmetry": 0.0, "isotope": "59Co", "quadrupole_coupling_size_MHz": 0.619, "highest_NQR_line_MHz": 0.133}, "Ni": {"Vzz_1e21_V_per_m2": -0.63, "asymmetry": 0.0, "isotope": "61Ni", "quadrupole_coupling_size_MHz": 2.46, "highest_NQR_line_MHz": 1.23}, "Ga": {"Vzz_1e21_V_per_m2": 0.5, "asymmetry": 0.0, "Vzz_axis": "along c", "isotope": "69Ga", "quadrupole_coupling_size_MHz": 2.06, "highest_NQR_line_MHz": 1.03}}}, "ground_state": {"method": "r²SCAN", "program": "our DFT code", "energy_above_hull_meV_per_atom": 35, "magnetic_order": "ferromagnetic"}, "notes_on_the_results": {"notes": ["By Löwdin's projections, Ga's p orbital along the axis of Vzz holds 0.81 electrons, and the two across it 0.82 each on average. These counts move charge from anions to cations, so they compare only between sites with like neighbours, and to about 0.03 electron. In our tests an imbalance of under 0.2 electron followed the gradient poorly.", "At Co and Ni, a coarser mesh of k-points may change the gradient by up to a quarter, or by 0.04 × 10²¹ V/m² where it is small."]}, "run_times": {"this_property": ["Our DFT code, r²SCAN single point with electric field gradients, 2 runs (4 atoms, spin-polarised): 27 s (7,840 k-points) and 2.1 min (20,412 k-points) on 16 vCPUs (Intel Xeon).", "Our DFT code, r²SCAN single point (4 atoms, 4,608 k-points, spin-polarised): 2.4 min on 4 vCPUs (Intel Xeon).", "Together these used 51 vCPU-minutes."]}}